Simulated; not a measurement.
{"formula": "Pb2CuCl6", "space_group": "P2_1/c", "property": "Bader charges", "method": {"name": "r²SCAN+U+rVV10 (U = 3 eV on Cu), with Bader's analysis of the density", "program": "our DFT code", "known_error": "In our tests on over 100 crystals, our DFT code's and VASP's mean charges of an element differed by 0.01 e in the median, and by about 0.3 e at most, in perchlorates, where our DFT code's match a calculation with all the electrons."}, "notes": ["Sites are numbered by element in the order of the structure's list, and are given only where an element's atoms differ by 0.05 e or more.", "A Bader charge is not an oxidation state: in a salt it's usually smaller, and in an alloy it also counts how the atoms share the space.", "Our own script averages the atoms' charges, and gives any maximum of the density on a bond between two like atoms of a non-metal or metalloid to those atoms.", "The values leave out spin–orbit coupling.", "The remaining notes are on the crystal's structure and ground state.", "In our tests on five chlorides and bromides, the gap in r²SCAN with a U was up to 1.5 eV too narrow.", "r²SCAN+U+rVV10 can choose the wrong magnetic order, or give one to a crystal that really has none.", "Where Cu is beyond divalent, the gap and the moments can be false: r²SCAN with a U gave both to LaCuO₃, whose films are paramagnetic metals (Wang et al., arXiv:2504.07369, 2025)."], "caution": "The crystal's structure or ground state is in some doubt; see the notes after the results.", "values": {"mean_charges_e": {"Pb": 1.37, "Cu": 1.01, "Cl": -0.63}, "charges_of_unlike_sites_e": {"Cl1": -0.59, "Cl2": -0.68, "Cl3": -0.61}, "mean_basin_volumes_Å3": {"Pb": 22.5, "Cu": 10.6, "Cl": 27.5}}, "structure": {"cell": {"a": 6.26, "b": 7.762, "c": 10.894, "beta": 123.62}, "sites": [["Pb", "4e", 0.2705, 0.1074, 0.7312], ["Cu", "2a", 0, 0, 0], ["Cl", "4e", 0.1379, 0.0234, 0.2426], ["Cl", "4e", 0.2213, 0.678, 0.052], ["Cl", "4e", 0.361, 0.1526, 0.0485]], "relaxed_in": "r²SCAN+U+rVV10 (U = 3 eV on Cu)", "starting_structure": "a calculated one from the Alexandria database"}, "ground_state": {"method": "r²SCAN+U+rVV10", "program": "our DFT code", "energy_above_hull_meV_per_atom": 12, "magnetic_order": "ferromagnetic", "kind_of_order_is_decided_in_this_method": false}, "notes_on_the_results": {"notes": ["The remaining notes are on the crystal's structure and ground state.", "The magnetic order is undecided, since the lowest states are too close to rank with confidence.", "The gap depends on the order: in r²SCAN+U+rVV10 and on the same k-points, another state, with opposed spins and no net moment, has a gap that is 0.06 eV wider."]}, "run_times": {"this_property": ["Our DFT code, r²SCAN+U+rVV10 single point with Bader charges (18 atoms, 96 k-points, spin-polarised): 75 s on 16 vCPUs (Intel Xeon)."]}}